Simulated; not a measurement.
{"formula": "PtAgAu3", "space_group": "C2/c", "property": "relaxed structure and formation energy", "method": {"name": "r²SCAN", "program": "dft", "known_error": "On alloys and other crystals with few anions or none in our tests, it missed measured formation enthalpies by 0.05 eV per atom and volumes by 1.5% on average. Its competing phases and elements may have used any of our builds. Put on one zero, their energies agreed within 0.13 meV per atom in nine of ten, but about one magnetic run in fifty ended in another state."}, "notes": ["A learned potential took the relaxation's first steps, and DFT finished it. No distortion of lower symmetry was looked for, except any that an order of spins or orbitals brings, so the crystal may be unstable against one.", "The values with spin–orbit coupling rest on a further run, with no atom moved. All the others leave it out.", "The hull is built from a list of measured and predicted phases of these elements, in the same method. Most of those were relaxed by a learned potential and then loosely by DFT, which in a few left the potential's cell as it was.", "In our tests the cohesive energies of 22 transition metals missed by 0.4 eV per atom on average, and a compound carries its elements' errors in proportion.", "The states at the Fermi level are averaged over about 0.1 eV.", "A label such as Au1 counts that element's sites, in the structure's order.", "The formation energy is relative to fcc Pt, fcc Ag and fcc Au.", "Our list of phases has no other structure of this formula, so none was compared."], "values": {"formation_energy_eV_per_atom": -0.022, "energy_above_hull_meV_per_atom": 26, "cohesive_energy_eV_per_atom": 3.79, "band_gap_eV": 0.0, "states_at_fermi_level_per_eV_per_atom": 0.28, "unenhanced_sommerfeld_coefficient_mJ_per_K2_per_mol_of_atoms": 0.67, "density_g_per_cm3": 17.51, "volume_Å3_per_atom": 16.95, "magnetic_order": "none", "formation_energy_with_spin_orbit_eV_per_atom": -0.018, "band_gap_with_spin_orbit_eV": 0.0, "states_at_fermi_level_with_spin_orbit_per_eV_per_atom": 0.32, "dimensions_of_bonding": 3, "is_polar": false, "nearest_neighbours_Å": {"Pt–Au": 2.83, "Ag–Au": 2.84}, "neighbours": {"Pt": "9 Au at 2.83 to 2.88 Å and 3 Ag (1 at 2.90 and 2 at 2.95 Å) [cuboctahedron]", "Ag": "9 Au at 2.84 to 2.98 Å and 3 Pt (1 at 2.90 and 2 at 2.95 Å) [cuboctahedron]", "Au1": "2 Pt at 2.83 Å, 3 Ag (2 at 2.86 and 1 at 2.98 Å) and 7 Au at 2.88 to 2.95 Å [cuboctahedron]", "Au2": "4 Ag (2 at 2.84 and 2 at 2.86 Å), 4 Pt (2 at 2.87 and 2 at 2.88 Å) and 4 Au (2 at 2.89 and 2 at 2.95 Å) [cuboctahedron]", "Au3": "3 Pt (2 at 2.85 and 1 at 2.88 Å), 7 Au at 2.86 to 2.95 Å and 2 Ag at 2.88 Å [cuboctahedron]"}, "lowest_mixture_of_other_formulas": [{"formula": "AgAu3", "space_group": "Pm-3m", "share_of_atoms": 0.8, "formation_energy_eV_per_atom": -0.06, "structure_is_from": "the Materials Project"}, {"formula": "Pt", "share_of_atoms": 0.2}], "energy_above_that_mixture_meV_per_atom": 26}, "structure": {"cell": {"a": 4.932, "b": 14.536, "c": 4.933, "beta": 106.46}, "sites": [["Pt", "4e", 0, 0.1483, 0.25], ["Ag", "4e", 0, 0.3478, 0.25], ["Au", "4e", 0, 0.5526, 0.25], ["Au", "4e", 0, 0.7513, 0.25], ["Au", "4e", 0, 0.9502, 0.25]], "relaxed_in": "r²SCAN", "before_relaxation": {"source": "a calculated one from the Alexandria database", "space_group": "C2/c", "cell": {"a": 4.96, "b": 14.716, "c": 4.988, "beta": 106.4}, "sites": [["Pt", "4e", 0, 0.148, 0.25], ["Ag", "4e", 0, 0.3475, 0.25], ["Au", "4e", 0, 0.5529, 0.25], ["Au", "4e", 0, 0.7514, 0.25], ["Au", "4e", 0, 0.9503, 0.25]]}}, "notes_on_the_results": {"notes": ["No lower state came from starting with parallel spins."]}, "run_times": {"relaxation_and_ground_state": ["The learned potential PET-MAD, first guess at the structure, which DFT may not use (10 atoms): 14 s on 4 vCPUs (AMD EPYC).", "r²SCAN single point, 2 runs (10 atoms): 11 s (240 k-points, light settings) and 14 s (60 k-points, spin-polarised) on 4 vCPUs (AMD EPYC).", "r²SCAN single point, 3 runs (10 atoms): from 12 s (240 k-points, spin-polarised, light settings) to 34 s (600 k-points) on 16 vCPUs (Intel Xeon), summing to 64 s.", "r²SCAN relaxation (10 atoms, 240 k-points, 7 steps): 16 s on 16 vCPUs (AMD EPYC).", "r²SCAN single point with band energies (10 atoms, 280 k-points, bands at 440 k-points): 22 s on 16 vCPUs (Intel Xeon).", "r²SCAN single point with density of states (10 atoms, 100 k-points, 800-point k-mesh for the density of states): 27 s on 16 vCPUs (Intel Xeon).", "r²SCAN+SOC single point with density of states (10 atoms, 100 k-points, 800-point k-mesh for the density of states): 31 s on 16 vCPUs (AMD EPYC).", "Together these used 45 vCPU-minutes."]}}